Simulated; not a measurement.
{"series": "Permittivity and gap: perovskite CaZrO₃, as a (111) film under biaxial strain", "what_changes": "the strain", "about": "These values are gathered from the members' own records, and the series may have further members that aren't given here. A pair of members is compared in the methods that have both. The methods disagree on it if two put it in opposite orders, each by more than any stated margin, and it's otherwise too close to tell if one is within that margin. Signs are counted likewise. A percentage is null where the mean size is within the margin. Agreement between methods doesn't show that they're right.", "quantities": [{"quantity": "1000 over the static permittivity normal to the film", "methods_and_checks": ["DFT in VASP at 0 K, in small ordered cells, from structures that the learned potential PET-MAD proposed. Each functional has its own relaxations. A ferroelectric cell's permittivity is that of one frozen domain. So a dopant or strain that makes it more polar can lower it here, and yet raise it at room temperature, by bringing the Curie point nearer. No such permittivity has a check against measurements. Of the checks against measurements that bear on such cells, r²SCAN+rVV10 passed 2 and missed 1, as the members' records say."], "members": [{"member": "−2%", "r²SCAN+rVV10": 27.6, "PBEsol": 24.6, "LDA": 27.1}, {"member": "0%", "r²SCAN+rVV10": 25.7, "PBEsol": 23.0, "LDA": 25.4}, {"member": "+2%", "r²SCAN+rVV10": 24.4, "PBEsol": 21.1, "LDA": 23.4}], "agreement": {"margin": 0.4, "all methods": {"on_each_member's_sign": {"agree": 3, "disagree": 0}, "on_each_pair's_order": {"agree": 3, "disagree": 0}}, "PBEsol against r²SCAN+rVV10": {"on_each_member's_sign": {"agree": 3, "disagree": 0}, "on_each_pair's_order": {"agree": 3, "disagree": 0}, "mean_difference": -3.0, "mean_absolute_difference_as_percent_of_the_mean_size": 11.6, "mean_absolute_difference_in_changes_between_members_as_percent_of_their_mean_size": 18.7}, "LDA against r²SCAN+rVV10": {"on_each_member's_sign": {"agree": 3, "disagree": 0}, "on_each_pair's_order": {"agree": 3, "disagree": 0}, "mean_difference": -0.6, "mean_absolute_difference_as_percent_of_the_mean_size": 2.3, "mean_absolute_difference_in_changes_between_members_as_percent_of_their_mean_size": 21.9}}}, {"quantity": "1000 over the mean static permittivity", "methods_and_checks": ["DFT in VASP at 0 K, in small ordered cells, from structures that the learned potential PET-MAD proposed. Each functional has its own relaxations. A ferroelectric cell's permittivity is that of one frozen domain. So a dopant or strain that makes it more polar can lower it here, and yet raise it at room temperature, by bringing the Curie point nearer. No such permittivity has a check against measurements. Of the checks against measurements that bear on such cells, r²SCAN+rVV10 passed 2 and missed 1, as the members' records say."], "members": [{"member": "−2%", "r²SCAN+rVV10": 31.2, "PBEsol": 28.3, "LDA": 30.9}, {"member": "0%", "r²SCAN+rVV10": 25.7, "PBEsol": 22.8, "LDA": 25.4}, {"member": "+2%", "r²SCAN+rVV10": 23.6, "PBEsol": 21.0, "LDA": 23.8}], "agreement": {"margin": 0.4, "all methods": {"on_each_member's_sign": {"agree": 3, "disagree": 0}, "on_each_pair's_order": {"agree": 3, "disagree": 0}}, "PBEsol against r²SCAN+rVV10": {"on_each_member's_sign": {"agree": 3, "disagree": 0}, "on_each_pair's_order": {"agree": 3, "disagree": 0}, "mean_difference": -2.8, "mean_absolute_difference_as_percent_of_the_mean_size": 10.4, "mean_absolute_difference_in_changes_between_members_as_percent_of_their_mean_size": 3.9}, "LDA against r²SCAN+rVV10": {"on_each_member's_sign": {"agree": 3, "disagree": 0}, "on_each_pair's_order": {"agree": 3, "disagree": 0}, "mean_difference": -0.133, "mean_absolute_difference_as_percent_of_the_mean_size": 1.0, "mean_absolute_difference_in_changes_between_members_as_percent_of_their_mean_size": 6.6}}}, {"quantity": "the permittivity between fields of ±1 MV/cm normal to the film", "methods_and_checks": ["DFT in VASP at 0 K, in small ordered cells, from structures that the learned potential PET-MAD proposed. Each functional has its own relaxations. For such cells it has no check against measurements."], "members": [{"member": "−2%", "r²SCAN+rVV10": 36.3, "PBEsol": 40.5, "LDA": 36.8}, {"member": "0%", "r²SCAN+rVV10": 39.1, "PBEsol": 43.3, "LDA": 39.8}, {"member": "+2%", "r²SCAN+rVV10": 40.7, "PBEsol": 47.0, "LDA": 42.5}], "agreement": {"margin": 1.2, "all methods": {"on_each_member's_sign": {"agree": 3, "disagree": 0}, "on_each_pair's_order": {"agree": 3, "disagree": 0}}, "PBEsol against r²SCAN+rVV10": {"on_each_member's_sign": {"agree": 3, "disagree": 0}, "on_each_pair's_order": {"agree": 3, "disagree": 0}, "mean_difference": 4.9, "mean_absolute_difference_as_percent_of_the_mean_size": 12.7, "mean_absolute_difference_in_changes_between_members_as_percent_of_their_mean_size": 47.7}, "LDA against r²SCAN+rVV10": {"on_each_member's_sign": {"agree": 3, "disagree": 0}, "on_each_pair's_order": {"agree": 3, "disagree": 0}, "mean_difference": 1.0, "mean_absolute_difference_as_percent_of_the_mean_size": 2.6, "mean_absolute_difference_in_changes_between_members_as_percent_of_their_mean_size": 29.5}}}, {"quantity": "the gap, in eV", "methods_and_checks": ["DFT in VASP at 0 K, in small ordered cells, from structures that the learned potential PET-MAD proposed. Each functional has its own relaxations, but for the hybrids and any G₀W₀, which are on the r²SCAN+rVV10 structures. Of the checks against measurements that bear on such cells, HSE06 passed 1 and missed none, as the members' records say."], "members": [{"member": "−2%", "r²SCAN+rVV10": 4.53, "PBEsol": 3.96, "LDA": 3.97, "HSE06": 5.64, "dielectric-dependent hybrid": 6.04}, {"member": "0%", "r²SCAN+rVV10": 4.49, "PBEsol": 3.93, "LDA": 3.95, "HSE06": 5.59, "dielectric-dependent hybrid": 6.0}, {"member": "+2%", "r²SCAN+rVV10": 4.53, "PBEsol": 3.98, "LDA": 4.01, "HSE06": 5.63, "dielectric-dependent hybrid": 6.03}], "agreement": {"margin": 0.02, "all methods": {"on_each_member's_sign": {"agree": 3, "disagree": 0}, "on_each_pair's_order": {"agree": 1, "disagree": 0, "too_close_to_tell": 2}}, "PBEsol against r²SCAN+rVV10": {"on_each_member's_sign": {"agree": 3, "disagree": 0}, "on_each_pair's_order": {"agree": 2, "disagree": 0, "too_close_to_tell": 1}, "mean_difference": -0.56, "mean_absolute_difference_as_percent_of_the_mean_size": 12.4, "mean_absolute_difference_in_changes_between_members_as_percent_of_their_mean_size": 50.0}, "LDA against r²SCAN+rVV10": {"on_each_member's_sign": {"agree": 3, "disagree": 0}, "on_each_pair's_order": {"agree": 1, "disagree": 0, "too_close_to_tell": 2}, "mean_difference": -0.54, "mean_absolute_difference_as_percent_of_the_mean_size": 12.0, "mean_absolute_difference_in_changes_between_members_as_percent_of_their_mean_size": 100.0}, "HSE06 against r²SCAN+rVV10": {"on_each_member's_sign": {"agree": 3, "disagree": 0}, "on_each_pair's_order": {"agree": 2, "disagree": 0, "too_close_to_tell": 1}, "mean_difference": 1.1, "mean_absolute_difference_as_percent_of_the_mean_size": 24.4, "mean_absolute_difference_in_changes_between_members_as_percent_of_their_mean_size": 25.0}, "dielectric-dependent hybrid against r²SCAN+rVV10": {"on_each_member's_sign": {"agree": 3, "disagree": 0}, "on_each_pair's_order": {"agree": 2, "disagree": 0, "too_close_to_tell": 1}, "mean_difference": 1.51, "mean_absolute_difference_as_percent_of_the_mean_size": 33.4, "mean_absolute_difference_in_changes_between_members_as_percent_of_their_mean_size": 25.0}}}]}